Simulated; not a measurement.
{"formula": "La4RuAg", "space_group": "F-43m", "property": "optical response and colour of a metal", "method": {"name": "r²SCAN", "program": "dft", "known_error": "In our tests on 21 metals, its reflectance near 633 nm missed the measured one by 4 percentage points in the median, but by 19 to 28 in copper, TiN and AuAl₂, and in an earlier test by 38 in VN."}, "notes": ["The spectrum is that of independent particles, without local fields or spin–orbit coupling. The free electrons' damping isn't calculated, but taken as 0.1 eV. The transitions between bands are smeared by 0.1 eV, and their lifetimes, which would smooth peaks and dips, are left out.", "A reflectance is a flat surface's at normal incidence, and the colour is that of its mirror reflection in daylight. They and ε are means over polarisations. The film is free-standing and has that mean ε, and the sunlight is AM1.5G. The sphere is far smaller than the wavelength, and a value for a range is a mean over photon energy.", "r²SCAN misplaces the f levels of La, so the transitions from or to them are unreliable.", "The lowest plasmon is taken as the first energy at which ε₁ rises through zero with an ε₂ under 2, or under 5 if that zero is sharp. The strongest peak of energy loss can lie far higher. Over 8 eV ε₁ often grazes zero, so the plasmon can be many eV wide, and another zero could have counted. Its energy hasn't been tested against measurement."], "values": {"unscreened_plasma_energy_of_free_electrons_eV": 1.21, "lowest_plasmon_eV": 10.13, "interband_onset_eV": null, "reflectance_percent": {"450 nm": 55, "550 nm": 59, "633 nm": 60, "650 nm": 61}, "permittivity_at_633_nm": {"ε1": -5.8, "ε2": 20}, "interband_ε2": {"0.5 eV": 124, "0.75 eV": 69, "1 eV": 53, "1.25 eV": 39, "1.5 eV": 32, "2 eV": 20, "3 eV": 14, "5 eV": 5.8}, "plasmonic_quality_−ε1/ε2_at_633_nm": 0.29, "colour_CIELAB": {"L*": 81, "a*": 0, "b*": 4, "C*": 4}, "sunlight_absorbed_by_an_opaque_piece_percent": 36, "daylight_through_a_10_nm_film_percent": 23, "absorption_of_a_small_sphere_in_water_um2_per_um3": {"400 to 700 nm": 16, "700 to 1350 nm": 4.1}, "mean_interband_ε2_from_800_to_2500_nm": 57}, "structure": {"cell": {"a": 14.079}, "sites": [["La", "16e", 0.0982, 0.0982, 0.0982], ["La", "24f", 0.3091, 0, 0], ["La", "24g", 0.5612, 0.25, 0.25], ["Ru", "16e", 0.8862, 0.8862, 0.8862], ["Ag", "16e", 0.3281, 0.3281, 0.3281]], "relaxed_in": "r²SCAN", "starting_structure": "a calculated one from the Alexandria database"}, "ground_state": {"method": "r²SCAN", "program": "dft", "energy_above_hull_meV_per_atom": 19, "magnetic_order": "none"}, "notes_on_the_results": {"notes": ["With the transitions between bands, the lowest plasmon lies at 10.13 eV, where the mean ε₁ rises through zero and ε₂, with the free electrons' part, is 0.70.", "The mean ε₂ of the transitions between bands is already over 1 at 0.3 eV, the lowest energy that is looked at, so no onset is given. A clear window, in which it stays under 1 just above the plasmon, is looked for only where the plasmon lies under 5 eV.", "The absorption of a small sphere of it in water has no strong, clear peak between 0.5 and 5 eV, but rises to 92 μm² per μm³ by 5 eV. The sphere's plasmon needs ε₁ near −3.5 and a small ε₂."]}, "run_times": {"this_property": ["r²SCAN single point with independent-particle optics (24 atoms, 5×5×5 k-mesh, 559 bands, k·p interpolation between the k-points): 9.5 min on 4 vCPUs (Intel Xeon)."]}}